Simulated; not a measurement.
{"material": "amorphous Sn₆₂Zn₃₈ oxide", "nominal_atomic_percent": {"O": 61.83, "Sn": 23.66, "Zn": 14.5}, "how_its_cells_were_made": "The learned potential PET-MAD-S 1.6 cooled 6 melts of about 101 atoms (starting temperature 3200 to 3600 K) at 71 to 230 K/ps, with its pressure corrected to DFT's, to 45% of their starting temperature, and then to 300 K in a few ps. VASP, in r²SCAN+rVV10 without spin, then relaxed each glass's atoms and volume at 0 K. Springs kept the hot anions from pairing. So fast a quench leaves more disorder than a real glass has, and the composition may really crystallise or unmix.", "cell": "Number 2 of 6. One cell's values scatter about the glass's.", "atoms_in_the_cell": {"O": 62, "Sn": 24, "Zn": 14}, "structure": {"method": "A learned potential's quench, last relaxed in r²SCAN+rVV10 by our DFT code.", "cubic_cell_side_angstrom": 10.789, "positions_angstrom": {"O": [[6.6, 6.53, 9.99], [2.15, 5.85, 5.89], [7.79, 4.99, 1.08], [2.39, 7.71, 8.85], [2.57, 4.71, 8.34], [4.2, 1.57, 4.11], [6.84, 9.19, 5.92], [9.3, 7.71, 4.56], [10.55, 9.52, 2.49], [7.52, 9.45, 9.86], [6.67, 7.41, 3.11], [5.36, 10.07, 3.44], [7.95, 4.15, 7.92], [6.03, 0.72, 9.06], [9.24, 2.56, 2.68], [6.73, 6.26, 5.6], [3.27, 0.69, 1.49], [1.69, 9.57, 0.57], [2.99, 2.14, 9.25], [4.64, 6.13, 7.34], [0.65, 1.12, 2.94], [0.35, 2.79, 8.16], [0.47, 7.26, 1.07], [9.89, 4.51, 5.55], [6.74, 1.72, 3.24], [10.15, 8.75, 9.41], [8.77, 0.97, 8.46], [3.67, 10.11, 9.53], [2.37, 3.71, 0.78], [5.31, 8.35, 0.83], [4.54, 4.23, 4.71], [5.2, 8.38, 8.57], [5.38, 5.52, 1.96], [4.09, 7.02, 3.86], [3.17, 0.27, 6.67], [7.09, 4.14, 3.91], [8.7, 7.52, 1.06], [1.11, 7.09, 3.86], [7.85, 7.31, 7.62], [5.2, 3.13, 6.98], [9.18, 0.22, 0.76], [0.79, 5.53, 9.82], [5.96, 0.75, 5.91], [5.23, 2.95, 1.59], [7.69, 2.72, 10.77], [1.46, 8.52, 6.46], [9.05, 5.81, 9.69], [5.33, 4.07, 9.79], [10.39, 6.62, 7.08], [10.45, 3.77, 0.48], [2.36, 3.07, 6.1], [8.37, 10.5, 4.13], [3.55, 6.24, 0.05], [2.79, 9.55, 3.98], [8.1, 2.19, 5.84], [1.35, 10.75, 8.59], [6.22, 0.21, 0.79], [4.16, 8.65, 6.16], [10.08, 5.54, 2.76], [0.85, 1.69, 0.1], [9.65, 10.11, 6.58], [1.45, 3.82, 3.42]], "Sn": [[7.91, 0.15, 6.11], [0.57, 5.27, 4.51], [2.63, 7.77, 5.0], [3.7, 4.47, 6.67], [8.45, 7.74, 9.43], [2.76, 9.43, 7.8], [5.71, 5.76, 3.98], [4.34, 10.52, 5.14], [7.34, 4.56, 9.75], [4.21, 4.46, 0.67], [10.1, 5.69, 0.59], [5.09, 0.97, 2.26], [5.53, 9.7, 10.07], [6.02, 2.63, 5.14], [7.29, 3.24, 1.98], [0.71, 2.79, 1.83], [7.75, 0.78, 10.19], [2.36, 0.5, 10.43], [9.49, 0.47, 2.72], [6.74, 6.89, 1.18], [5.99, 7.63, 6.88], [10.19, 7.6, 2.81], [1.36, 3.53, 9.71], [1.28, 6.27, 8.0]], "Zn": [[4.44, 6.64, 9.22], [7.61, 8.63, 4.24], [1.93, 1.71, 7.41], [10.51, 9.42, 0.4], [4.72, 8.45, 2.68], [2.83, 2.83, 4.29], [2.14, 7.6, 0.1], [8.61, 5.67, 6.75], [10.23, 8.34, 6.16], [9.26, 2.76, 7.73], [1.83, 10.3, 2.48], [4.95, 2.26, 8.74], [10.26, 10.47, 8.38], [8.93, 3.32, 4.47]]}}, "density": {"method": "The volume that VASP's r²SCAN+rVV10 gave after the learned potential's quench.", "known_error": "It was 4% from the measured density (root mean square) in 45 oxide glasses and dense films.", "g_per_cm3": 6.29}, "thermal_conductivity": {"method": "Calculated by the harmonic theory of Allen and Feldman, in r²SCAN+rVV10 without spin, by our plane-wave PAW DFT code. That relaxed the cell's atoms again at its volume, to 0.003 eV/Å, and found its force constants by perturbation theory, at 500 eV and Γ. They were interpolated to 4×4×4 wavevectors, with the long-ranged forces of the Born charges. A mode's diffusivity sums its couplings to the others by the heat flux, and we gave that sum's delta function a Gaussian's standard deviation of 1 meV, which is four spacings of the lower half of the modes. The modes have Bose–Einstein statistics, and the structure is frozen at every temperature. Anharmonicity, the long free paths of sound waves, any electrons' heat and a film's interfaces are left out.", "known_error": "It usually reads low, and it failed its check on films. For about 55 bulk oxide glasses at room temperature, it gave a median 0.8 of the measured value, and 0.65 to 1.1 for eight in ten. About a quarter of those were measured as diffusivities, which we multiplied by our own heat capacities. For 19 oxide and nitride films the median was 0.8 too, but that range was 0.5 to 1.6, and it predicted the changes between one laboratory's films no better than assuming none. In–Zn and In–Ga–Zn oxides read 0.45 to 0.75, and no oxide of Hf or Zr could be checked. Other temperatures are nearly unchecked, and the cold values can be much lower still, as Si₃N₄'s was at 100 K.", "at_300_k_w_per_m_k": 0.789, "along_x_y_and_z_at_300_k_w_per_m_k": [0.713, 0.849, 0.806], "by_temperature_w_per_m_k": {"100 K": 0.437, "150 K": 0.578, "200 K": 0.675, "250 K": 0.742, "300 K": 0.789, "400 K": 0.847, "500 K": 0.879, "600 K": 0.898}}, "dielectric_response": {"method": "Perturbation theory in r²SCAN+rVV10 by our DFT code, on a shifted 2×2×2 mesh, with the ions' part from the harmonic modes at Γ. One soft mode can dominate that part in a cell.", "known_error": "These weren't themselves checked against measurements. In 356 oxide cells both constants were a median 2% above those of a method in VASP, whose static constant erred by about 25% against measured oxides. That one was 1.6 to 1.8 times too high for five of nine films with much La or Zr, and only 0.4 to 0.6 of the four highest measured constants, those of Nb₂O₅, SrTa₂O₆, LaLuO₃ and a bismuth borate.", "electronic_dielectric_constant": 4.24, "static_dielectric_constant": 16.6, "mean_born_charges_e": {"O": -2.07, "Sn": 4.04, "Zn": 2.22}}, "notes_on_the_results": {"remarks": ["1 of the 6 melts showed Bragg peaks at first, and ended amorphous only when cooled again, faster."]}, "run_times": ["r²SCAN+rVV10 relaxation, perturbation theory with a field and Allen–Feldman sums in our DFT code (100 atoms): 666 s on 16 vCPUs (AMD EPYC)."]}